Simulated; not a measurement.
{"formula": "ErFeC2", "space_group": "Amm2", "property": "electric field gradients and quadrupole couplings", "method": {"name": "r²SCAN", "program": "our DFT code", "known_error": "In our tests on 74 crystals, none a known magnet or with a U, 83 quadrupole couplings lay typically 10% from the measured ones, but small ones can be far off, and in four salts with nearly degenerate d orbitals Fe's Mössbauer splittings were mostly 1.6 to 3 times too large."}, "notes": ["The gradients are for atoms at rest. Vzz is the tensor's principal value of largest size.", "The gradients are those of the magnetic state, whose order, uneven filling of the orbitals or slight distortion can give a site a gradient or an asymmetry that the structure's symmetry forbids. Where it makes a site's atoms differ, the largest is given.", "In our tests on five metals of lanthanides with 4f in the core, each relaxed in both codes, our DFT code's and VASP's gradients at atoms other than the lanthanide and Pt differed by up to a quarter, and small ones and their asymmetries by more.", "The remaining notes are on the crystal's structure and ground state.", "Er is calculated as trivalent, with its 4f electrons held in the core, so their moment and levels are left out. Its PAW file is pslibrary's, regenerated with an added f projector that was set by agreement with VASP.", "r²SCAN puts the magnetic metals Cr, Fe and Co too low in energy beside many of their compounds, so one that has been made can seem unstable, most of all where that element is among its competing phases.", "r²SCAN can give a metal moments that are too large, or that the real one lacks, and can choose the wrong order."], "caution": "Some of these results are doubtful; see the notes after them.", "structure": {"cell": {"a": 3.594, "b": 4.503, "c": 5.906}, "sites": [["Er", "2a", 0, 0, 0], ["Fe", "2b", 0.5, 0, 0.4082], ["C", "4e", 0.5, 0.1576, 0.7143]], "relaxed_in": "r²SCAN", "starting_structure": "a calculated one from the Materials Project"}, "values": {"sites": {"Er": {"Vzz_1e21_V_per_m2": null}, "Fe": {"Vzz_1e21_V_per_m2": -6.56, "asymmetry": 0.75}, "C": {"Vzz_1e21_V_per_m2": 2.04, "asymmetry": 0.65, "Vzz_axis": "along a"}}}, "ground_state": {"method": "r²SCAN", "program": "our DFT code", "energy_above_hull_meV_per_atom": 29, "magnetic_order_without_4f_moments": "antiferromagnetic"}, "notes_on_the_results": {"notes": ["In 10²¹ V/m², Vzz comes out as −2.73 (asymmetry 0.62) at Er. That isn't given as a value, since the 4f electrons are frozen as a round shell, which leaves out their own gradient.", "By Löwdin's projections, C's p orbital along the axis of Vzz holds 1.09 electrons, and the two across it 1.15 each on average. These counts move charge from anions to cations, so they compare only between sites with like neighbours, and to about 0.03 electron. In our tests an imbalance of under 0.2 electron followed the gradient poorly.", "At Fe, a coarser mesh of k-points may change the gradient by up to a quarter, or by 0.04 × 10²¹ V/m² where it is small.", "The remaining notes are on the crystal's structure and ground state.", "Against the structure on which the magnetic orders were first compared, the lowest one's relaxation strains the crystal by up to 1.6%."]}, "run_times": {"this_property": ["Our DFT code, r²SCAN single point with electric field gradients, 2 runs (8 atoms, spin-polarised): 65 s (2,025 k-points) and 2.0 min (4,320 k-points) on 16 vCPUs (AMD EPYC).", "Our DFT code, r²SCAN single point (8 atoms, 2,304 k-points, spin-polarised): 73 s on 16 vCPUs (AMD EPYC).", "Together these used 69 vCPU-minutes."]}}